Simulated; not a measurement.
{"formula": "La6FeAg2", "space_group": "P2_1/c", "property": "Bader charges", "method": {"name": "r²SCAN, with Bader's analysis of the density", "program": "our DFT code", "known_error": "In our tests on over 100 crystals, our DFT code's and VASP's mean charges of an element differed by 0.01 e in the median, and by about 0.3 e at most, in perchlorates, where our DFT code's match a calculation with all the electrons."}, "notes": ["A Bader charge is not an oxidation state: in a salt it's usually smaller, and in an alloy it also counts how the atoms share the space.", "Our own script averages the atoms' charges, and gives any maximum of the density on a bond between two like atoms of a non-metal or metalloid to those atoms.", "Electrons between the atoms, as in an electride, count as an atom's unless the density has a maximum there.", "The remaining notes are on the crystal's structure and ground state.", "r²SCAN puts the magnetic metals Cr, Fe and Co too low in energy beside many of their compounds, so one that has been made can seem unstable, most of all where that element is among its competing phases."], "values": {"mean_charges_e": {"La": 0.81, "Fe": -1.46, "Ag": -1.69}, "mean_basin_volumes_Å3": {"La": 30.9, "Fe": 21.8, "Ag": 37.7}}, "structure": {"cell": {"a": 7.197, "b": 7.495, "c": 12.562, "beta": 123.41}, "sites": [["La", "4e", 0.1447, 0.0123, 0.248], ["La", "4e", 0.2511, 0.7045, 0.0528], ["La", "4e", 0.3359, 0.1993, 0.047], ["Fe", "2a", 0, 0, 0], ["Ag", "4e", 0.2908, 0.0729, 0.7592]], "relaxed_in": "r²SCAN", "starting_structure": "a calculated one from the Alexandria database"}, "ground_state": {"method": "r²SCAN", "program": "our DFT code", "energy_above_hull_meV_per_atom": 97, "magnetic_order": "none"}, "run_times": {"this_property": ["Our DFT code, r²SCAN single point with Bader charges (18 atoms, 168 k-points): 56 s on 16 vCPUs (Intel Xeon)."]}}